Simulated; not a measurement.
{"formula": "CsSH", "space_group": "I4/m", "property": "Bader charges", "method": {"name": "r²SCAN+rVV10, with Bader's analysis of the density", "program": "our DFT code", "known_error": "In our tests on over 100 crystals, our DFT code's and VASP's mean charges of an element differed by 0.01 e in the median, and by about 0.3 e at most, in perchlorates, where our DFT code's match a calculation with all the electrons."}, "notes": ["A Bader charge is not an oxidation state: in a salt it's usually smaller, and in an alloy it also counts how the atoms share the space.", "Our own script averages the atoms' charges, and gives any maximum of the density on a bond between two like atoms of a non-metal or metalloid to those atoms.", "The remaining notes are on the crystal's structure and ground state.", "The gap in r²SCAN+rVV10 is typically 20 to 30% too narrow, by our tests."], "caution": "The crystal's structure or ground state is in some doubt; see the notes after the results.", "values": {"mean_charges_e": {"Cs": 0.81, "H": -0.07, "S": -0.74}, "mean_basin_volumes_Å3": {"Cs": 35.7, "H": 5.9, "S": 33.9}}, "structure": {"cell": {"a": 8.164, "c": 9.072}, "sites": [["Cs", "4d", 0, 0.5, 0.25], ["Cs", "4e", 0, 0, 0.2317], ["H", "8h", 0.2592, 0.418, 0], ["S", "8h", 0.2519, 0.7415, 0]], "relaxed_in": "r²SCAN+rVV10", "starting_structure": "a calculated one from the Materials Project"}, "ground_state": {"method": "r²SCAN+rVV10", "program": "our DFT code", "energy_above_hull_meV_per_atom": 0, "magnetic_order": "none"}, "notes_on_the_results": {"notes": ["The remaining notes are on the crystal's structure and ground state.", "Only estimates put some other structures of this formula higher, so one may still be lower. They rest partly on a stored DFT result in VASP's r²SCAN, shifted by a fit to the scale of our DFT code's r²SCAN+rVV10, and partly on a structure that a learned potential relaxed, and DFT didn't."]}, "run_times": {"this_property": ["Our DFT code, r²SCAN+rVV10 single point with Bader charges (12 atoms, 5×5×5 k-mesh): 28 s on 4 vCPUs (Intel Xeon)."]}}